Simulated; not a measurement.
{"formula": "GeO2N", "space_group": "Pm", "property": "band gap under pressure", "method": {"name": "r²SCAN+rVV10, from cells of slightly less and more volume with the shape and atoms relaxed, at 0 K", "program": "dft", "known_error": "In our tests of r²SCAN on nine mostly stiff crystals without moments, the gap's dE/d ln V was on average 1.0 eV from the measured one and its dE/dP 7 meV per GPa, though a soft crystal's error per GPa can be many times that."}, "notes": ["Its molecules, chains or layers are only weakly bound to one another, so the modulus, and any slope per GPa, is rough.", "The remaining notes are on the crystal's structure and ground state.", "The gap in r²SCAN+rVV10 is typically 20 to 30% too narrow, by our tests."], "structure": {"cell": {"a": 4.896, "b": 2.972, "c": 8.047, "beta": 104.69}, "sites": [["Ge", "1a", 0, 0, 0], ["Ge", "1a", 0.3954, 0, 0.748], ["O", "1a", 0.0652, 0, 0.7953], ["O", "1a", 0.6303, 0, 0.9533], ["O", "1b", 0.1224, 0.5, 0.1113], ["O", "1b", 0.4326, 0.5, 0.6385], ["N", "1a", 0.6485, 0, 0.3488], ["N", "1a", 0.8746, 0, 0.4114]], "relaxed_in": "r²SCAN+rVV10", "starting_structure": "a calculated one from the Alexandria database"}, "values": {"gap_slope_with_pressure_meV_per_GPa": 98.8, "gap_slope_with_log_volume_eV": -1.47, "least_direct_gap_slope_with_log_volume_eV": -1.48, "hydrostatic_bulk_modulus_GPa": 14.9}, "ground_state": {"method": "r²SCAN+rVV10", "program": "dft", "energy_above_hull_meV_per_atom": 147, "band_gap_eV": 4.16, "magnetic_order": "none"}, "notes_on_the_results": {"notes": ["With 2% less and more volume (steps of 0.02 in ln V), and the shape and atoms relaxed, the pressure changes by +0.33 and −0.26 GPa, which is a bulk modulus of 14.9 GPa. Each 1% of volume changes a by 0.20%, b by 0.03% and c by 0.70%, and the angles too.", "The r²SCAN+rVV10 gap changes by +31 meV when squeezed and by −28 meV when stretched, so dE/d ln V is −1.47 eV and dE/dP is 98.8 meV per GPa.", "The gap stays direct, so the least direct gap has nearly the same slope."]}, "run_times": {"this_property": ["r²SCAN+rVV10 relaxation in a fixed cell, 9 runs (8 atoms, 336 k-points): from 7 s (1 step) to 27 s (5 steps) on 16 vCPUs, summing to 2.3 min.", "r²SCAN+rVV10 single point with band energies, 3 runs (8 atoms, 80 k-points, bands at 85 k-points): 12 to 15 s each on 4 vCPUs (AMD EPYC), summing to 41 s.", "Together these used 39 vCPU-minutes."]}}